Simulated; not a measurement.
{"formula": "KCdVCl6", "space_group": "Cc", "property": "magnetic ground state among collinear orders", "method": {"name": "r²SCAN+U+rVV10 (U = 1 eV on V)", "program": "dft", "known_error": "On oxides and halides with a U in our tests, it told rightly whether a magnet has a net moment or is an antiferromagnet in 158 of 184, missed measured ordered moments by 0.3 μB on average, and gave an order to 10 of 11 that really have none. Its competing phases and elements may have used any of our builds. Put on one zero, their energies agreed within 0.13 meV per atom in nine of ten, but about one magnetic run in fifty ended in another state."}, "notes": ["The moments are spins alone, and a site's is that within a sphere whose radius is about 0.4 of its atom's shortest bond.", "In our tests on five chlorides and bromides, the gap in r²SCAN with a U was up to 1.5 eV too narrow.", "The nearest spins form triangles, whose three spins can't all be opposed. So a non-collinear order, which this search leaves out, may be lower.", "With a U, an order of the d orbitals can distort a crystal far more than it really does."], "caution": "Some of these results are doubtful; see the notes after them.", "values": {"magnetic_order": "antiferromagnetic", "kind_of_order_is_decided_in_this_method": true, "net_moment_μB_per_formula_unit": 0.0, "site_moments_μB": {"V": [1.75, -1.75]}, "list_of_orders": [{"order": "the ground state's order (spins opposed in 2/3 of the V–V pairs at 6.56 Å and none at 7.57 Å)", "energy_meV_per_magnetic_atom": -0.6}, {"order": "spins opposed in 2/3 of the V–V pairs at 6.56 Å and half at 7.57 Å", "energy_meV_per_magnetic_atom": -0.5}, {"order": "spins opposed in 2/3 of the V–V pairs at 6.56 Å and all at 7.57 Å", "energy_meV_per_magnetic_atom": -0.5}, {"order": "parallel spins", "energy_meV_per_magnetic_atom": 0}]}, "structure": {"cell": {"a": 6.564, "b": 11.344, "c": 13.128, "beta": 90.16}, "sites": [["K", "4a", 0, 0.0021, 0], ["Cd", "4a", 0.0001, 0.3328, 0.25], ["V", "4a", 0.0009, 0.3338, 0.75], ["Cl", "4a", 0.1278, 0.4859, 0.642], ["Cl", "4a", 0.1641, 0.1891, 0.6441], ["Cl", "4a", 0.2074, 0.1829, 0.1406], ["Cl", "4a", 0.2937, 0.3223, 0.8576], ["Cl", "4a", 0.3298, 0.3041, 0.3595], ["Cl", "4a", 0.3675, 0.0117, 0.3563]], "relaxed_in": "r²SCAN+U+rVV10 (U = 1 eV on V)", "starting_structure": "a calculated one from the Alexandria database"}, "ground_state": {"method": "r²SCAN+U+rVV10", "program": "dft", "energy_above_hull_meV_per_atom": 21}, "notes_on_the_results": {"notes": ["By their coarse meshes of k-points, the list's energies can be several meV off.", "The lowest orders that were compared lie within 1 meV per magnetic atom of each other, so in this method the crystal would order only below about 10 K, if at all, unless other pairs of spins couple more strongly.", "The crystal's relaxation began in space group P-31c with 18 atoms in the primitive cell, and didn't keep that symmetry.", "Spins are opposed in 2/3 of the V–V pairs at 6.56 Å and in 1/4 at 7.57 Å. The spins form (1 −1 0) layers 1.9 to 3.8 Å apart, two up and two down. With its spins parallel, the net moment is 2.00 μB per formula unit, which counts the spin outside the spheres too.", "This is the lowest state found from 11 collinear starts. The list's distances and energies, per V, are from rougher runs with fewer k-points, on the structure relaxed from parallel spins. With the full k-points, and relaxed only where that promised a gain, this state lies 0.5 meV per V below parallel spins. Relaxing this order promised next to no gain, so its structure is the one to which the parallel start relaxed. The list leaves out further states, from 0.0 up.", "The electrons with a U may settle in several states, and this is the lowest that a search found in this cell. The orbitals with a U have less symmetry than the starting structure, and the atoms were free to follow. A run that starts from free atoms' orbitals, with high parallel spins, ends instead in a metal. That lies 43 meV per atom above the lowest state that a search of the orbitals finds, with both on a starting guess that a learned potential had relaxed and DFT hadn't."]}}